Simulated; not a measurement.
{"title": "NF₃ breaking its N–F bond, on bare Al(111)", "sort": "an etchant's dissociation", "process": "chemical etching, by neutral molecules or atoms in a vacuum, with no ions, light or solvent", "equation": "the surface + NF₃(g) → F (on 1 Al) + NF₂ (on 2 Al)", "notation": "A star marks an atom that is bound to the rest of the solid, a dot a dangling bond, and (g) one molecule or atom in the gas.", "surface": "bare Al(111).", "molecules": ["NF₃, nitrogen trifluoride"], "series": [{"series": "A molecule breaks one of its bonds on a bare surface (the surface: bare Al(111))", "what_changes": "the etchant", "here": "NF₃"}, {"series": "A molecule breaks one of its bonds on a bare surface (the etchant: NF₃)", "what_changes": "the surface and its site", "here": "bare Al(111)"}], "method": {"slab": "The slab was cut from the bulk crystal, with 4 atomic layers. The lowest 2 are held at the bulk's places. For this record DFT relaxed all but the 32 held atoms of the slab's 64 (Al₆₄), in a periodic cell of 11.28 by 11.28 Å at 120° (1.10 nm²) that is 25 Å high.", "dft": "Plane-wave PAW DFT, with a cutoff of 570 eV (around which the plane waves fade out), a 3×3 mesh of k-points centred on Γ, Gaussian smearing of 0.2 eV and a dipole correction. Each gas is one molecule in a box, at the same cutoff. Structures were converged on r²SCAN+rVV10's own forces, to 0.03 eV/Å unless a doubt says otherwise, by our optimiser, in which a learned potential only chooses the next point. Each energy is then a single point with a search for lower electronic states, magnetic ones included. The values in rev-vdW-DF2 and RPBE are such single points on r²SCAN+rVV10's structures, and not those methods' own minima or saddles. RPBE has no dispersion term, so can put a state that dispersion binds, as it does a large adsorbed molecule, far too high.", "search": "Paths were searched with the potential PET-MAD (PET-MAD-S 1.6, learned from r²SCAN without spin), with D3(BJ) added. From 2 choices of reacting atoms it relaxed 112 poses with the bonds half made, tried to climb from 16 of them to saddles, and drove the bonds from 10 other starts, and found 11 paths, repeats included. The choices were of these sorts: with only F drawn to Al; with F drawn to Al and N to Al. 3 of the lowest paths were then tried in DFT. The record gives one that runs downhill from the gas if there is one, and otherwise the lowest, preferring those without side reactions. Each saddle has a negative curvature in DFT, and was followed down on both sides. A lower path, or another reaction altogether, may exist. Any barrier between the gas and the path's start wasn't searched for in DFT. Beside those counts, a second search from 32 new starts, with another learned potential, offered DFT no further path. The lowest product was sought from poses of the whole gas, and then by 610 relaxations in another learned potential, with the fragments set down at random sites or as in like cases' products. DFT relaxed 4 of the forms that those searches gave. The times that are listed leave out those searches' runs on the potentials.", "zero_point_terms": "They are harmonic, from the vibrations of 5 atoms at and around the reacting bonds, with all the others held.", "warnings": "The optimiser's points go through the program's interface for dynamics, which can warn of a trajectory's energy whenever the search jumps to an unrelated structure. A real change of electronic state at a given structure shows against its single point, and is then listed as a doubt."}, "known_errors": ["This sort of step hasn't been checked against measurements. Where 17 saddles from the same search were set against experiments, mostly for small molecules on silicon and metals, r²SCAN+rVV10's energy from the gas was off by 0.38 eV on average (70% of their mean size), and too low in 16. In a related check of 14 measured bonds of H, O, Cl and I atoms to metals, r²SCAN+rVV10 overbound by a mean 12% (28% in the four with a halogen), where RPBE erred by 5%.", "In a random 44 steps with a whole barrier, a harder search from another seed moved that by a mean 0.04 eV (3%), and lowered no highest saddle by over 0.05 eV, but in two it found only a barrier 0.3 or 0.5 eV (5 or 48%) higher. Of eight with a partial or stray path, it lowered one by 1.05 eV (75% of those barriers' mean). Of 11 with no barrier, it gave a saddle in one. ", "Energies are electronic ones, extrapolated to no smearing, with no zero-point, thermal or entropy terms and no spin–orbit coupling. They hold for this slab and coverage, and the slab's size wasn't varied for this case."], "reacting_bonds": {"mechanism_searched": "One N–F bond parts. The halves were drawn towards open atoms of the surface, but are free to end anywhere, or to part further.", "site_and_mechanism": "with only F drawn to Al", "bonds_to_break": ["F66–N65"], "pairs_that_the_search_drew_together": ["Al49–F66"]}, "outcome": "One saddle was found on the path.", "values": [{"quantity": "barrier", "definition": "The energy of the saddle less that of the path's start.", "eV": {"r²SCAN+rVV10": 0.14, "rev-vdW-DF2": 0.03, "RPBE": 0.09}, "agreement": "The slab's 2 methods with dispersion span 0.11 eV, or 79% of r²SCAN+rVV10's value.", "zero_point_term_to_add_eV": {"r²SCAN+rVV10": -0.05}}, {"quantity": "saddle's energy from the gas", "definition": "The energy of the saddle less that of the reactants apart. It's negative where the saddle lies below the gas's level.", "eV": {"r²SCAN+rVV10": 0.01, "rev-vdW-DF2": -0.08, "RPBE": 0.14}, "agreement": "The slab's 2 methods with dispersion lie on both sides of zero, and span 0.09 eV.", "zero_point_term_to_add_eV": {"r²SCAN+rVV10": -0.05}}, {"quantity": "reverse barrier", "definition": "The energy of the saddle less that of the path's end.", "eV": {"r²SCAN+rVV10": 3.98, "rev-vdW-DF2": 3.86, "RPBE": 3.37}, "agreement": "The slab's 2 methods with dispersion span 0.12 eV, or 3% of r²SCAN+rVV10's value.", "zero_point_term_to_add_eV": {"r²SCAN+rVV10": 0.0}}, {"quantity": "largest rise", "definition": "Each method's own largest rise from one state to a later one, between the reactants and the products, among the states that it calculated. In r²SCAN+rVV10 it's from the path's start to the saddle.", "eV": {"r²SCAN+rVV10": 0.14, "rev-vdW-DF2": 0.03, "RPBE": 0.14}, "agreement": "The slab's 2 methods with dispersion span 0.11 eV, or 79% of r²SCAN+rVV10's value.", "zero_point_term_to_add_eV": {"r²SCAN+rVV10": -0.05}}, {"quantity": "adsorption energy", "definition": "The energy of the path's start less that of the reactants apart. It's negative where the gas binds, before it reacts. Only places near the reacting sites were searched.", "eV": {"r²SCAN+rVV10": -0.12, "rev-vdW-DF2": -0.11, "RPBE": 0.05}, "agreement": "The slab's 2 methods with dispersion agree on the sign, and span 0.01 eV, or 8% of r²SCAN+rVV10's value. RPBE, without dispersion, has the opposite sign to r²SCAN+rVV10.", "zero_point_term_to_add_eV": {"r²SCAN+rVV10": 0.0}}, {"quantity": "reaction energy", "definition": "The energy of the path's end less that of the reactants apart. It's negative where the step releases energy. The product is the minimum in which this path ends, and may not be the lowest.", "eV": {"r²SCAN+rVV10": -3.97, "rev-vdW-DF2": -3.94, "RPBE": -3.23}, "agreement": "The slab's 2 methods with dispersion agree on the sign, and span 0.03 eV, or 1% of r²SCAN+rVV10's value. RPBE, without dispersion, has the same sign as r²SCAN+rVV10.", "zero_point_term_to_add_eV": {"r²SCAN+rVV10": -0.05}}], "rate_constants": {"about": "log₁₀ of rates in s⁻¹ over one saddle at one site, by harmonic transition-state theory. Each takes its method's energies, and r²SCAN+rVV10's quantum vibrations of the atoms that the zero-point terms cover, with those under 50 cm⁻¹ raised to that. The spread is that of the methods with dispersion. It isn't the whole error, since tunnelling, other paths, anharmonic motion and the other atoms' entropy are left out. None is given where a barrier is too low for the theory, or from a molecule that the method binds by under 3kT. They haven't been checked against measurements, and aren't rates of growth or etching.", "tables": [{"of": "From the gas over the saddle. It's for a free site and an ideal gas at 1 Torr, and holds while adsorbed molecules mostly desorb again. None is given where they would mostly fill the site.", "rates": [{"celsius": 25, "log10_per_second": {"r²SCAN+rVV10": 2.7, "rev-vdW-DF2": 4.3, "RPBE": 0.6}, "spread_in_decades": 1.6}, {"celsius": 250, "log10_per_second": {"r²SCAN+rVV10": 3.1, "rev-vdW-DF2": 4.0, "RPBE": 1.9}, "spread_in_decades": 0.9}, {"celsius": 600, "log10_per_second": {"r²SCAN+rVV10": 3.5, "rev-vdW-DF2": 4.1, "RPBE": 2.8}, "spread_in_decades": 0.6}]}, {"of": "From the path's start over the saddle. The molecule can desorb instead, so this doesn't rank gases by how readily they react.", "rates": [{"celsius": 25, "log10_per_second": {"r²SCAN+rVV10": 11.2, "rev-vdW-DF2": null, "RPBE": null}}]}, {"of": "Backwards from the path's end over the saddle.", "rates": [{"celsius": 25, "log10_per_second": {"r²SCAN+rVV10": -53.9, "rev-vdW-DF2": -51.8, "RPBE": -43.5}, "spread_in_decades": 2.1}, {"celsius": 250, "log10_per_second": {"r²SCAN+rVV10": -24.8, "rev-vdW-DF2": -23.6, "RPBE": -18.9}, "spread_in_decades": 1.2}, {"celsius": 600, "log10_per_second": {"r²SCAN+rVV10": -9.3, "rev-vdW-DF2": -8.6, "RPBE": -5.8}, "spread_in_decades": 0.7}]}]}, "notes": ["A separate search over sites and conformers found no product of this equation alone that lies more than 0.05 eV below this path's."], "states": {"about": "All of these are r²SCAN+rVV10's, unless a key names another method. An atom's number is its place in the cell, and a bonded neighbour is any atom within about 1.3 times the sum of the covalent radii, which at a saddle can be a mere contact. Energies count from the surface before the step, with any arriving gas far away. An imaginary wavenumber is from DFT's curvature along a direction that the optimiser's model gave, so its size is a lower limit. Bader's charges are left out where their basins were doubtful, and on a slab with covalent bonds between like atoms, where their signs can mislead. Löwdin's are on another scale, and are too positive by the electrons that their orbitals miss, as their mean shows. Where a molecule has no bound empty level, its LUMO is a state of its box. The dipole is the whole cell's, and is positive where its positive end is on top.", "in_order": [{"state": "the surface before the step", "is": "a minimum", "bonded_neighbours_Å": {"Al49": "9 Al at 2.82 to 2.83"}, "loewdin_charges_e": {"Al49": 0.05, "mean of all atoms": 0.05}, "work_function_eV": 4.14, "dipole_e_Å": 0.0}, {"state": "the arriving gas", "is": "a molecule of NF₃", "lengths_Å": {"F66–N65": 1.38}, "bonded_neighbours_Å": {"N65": "F67 1.38, F68 1.38, F66 1.38", "F66": "N65 1.38"}, "bader_charges_e": {"N65": 0.88, "F66": -0.29}, "loewdin_charges_e": {"N65": 0.61, "F66": -0.14, "mean of all atoms": 0.04}, "homo_lumo_gap_eV": {"r²SCAN+rVV10": 8.08}}, {"state": "the path's start", "is": "a minimum", "energy_eV": -0.12, "lengths_Å": {"F66–N65": 1.39, "Al49–F66": 3.45}, "bonded_neighbours_Å": {"Al49": "9 Al at 2.82 to 2.82", "N65": "F67 1.38, F68 1.38, F66 1.39", "F66": "N65 1.39"}, "loewdin_charges_e": {"Al49": 0.05, "N65": 0.61, "F66": -0.14, "mean of all atoms": 0.05}, "work_function_eV": 4.07, "dipole_e_Å": 0.05}, {"state": "the saddle", "is": "a saddle", "energy_eV": 0.01, "lengths_Å": {"F66–N65": 1.55, "Al49–F66": 2.53}, "imaginary_wavenumber_per_cm": 426, "bonded_neighbours_Å": {"Al49": "9 Al at 2.82 to 2.86", "N65": "F67 1.36, F68 1.36, F66 1.55", "F66": "N65 1.55"}, "loewdin_charges_e": {"Al49": 0.11, "N65": 0.56, "F66": -0.25, "mean of all atoms": 0.05}, "work_function_eV": 4.02, "dipole_e_Å": 0.07}, {"state": "the path's end", "is": "a minimum", "energy_eV": -3.97, "lengths_Å": {"F66–N65": 4.28, "Al49–F66": 1.68}, "bonded_neighbours_Å": {"Al49": "F66 1.68, 9 Al at 2.83 to 3.13", "N65": "F67 1.44, F68 1.46, Al51 2.04, Al50 2.04", "F66": "Al49 1.68"}, "loewdin_charges_e": {"Al49": 0.54, "N65": 0.02, "F66": -0.54, "mean of all atoms": 0.05}, "work_function_eV": 4.82, "dipole_e_Å": -0.44, "other_bonds_since_the_reactants": "Al50–N65 and Al51–N65 formed"}]}, "structures": {"about": "Positions in Å of the reacting groups and the atoms that hold them, with the vacuum along +z. The minima and saddles are r²SCAN+rVV10's. The slab is periodic in its plane, so two bonded atoms may be printed a cell apart.", "the path's start": "Al49 0.00 6.51 12.88; Al50 -1.41 8.95 12.90; Al51 2.82 1.63 12.90; N65 -0.28 6.25 17.17; F66 0.69 6.66 16.26; F67 0.47 5.56 18.09; F68 -0.89 5.22 16.47", "the saddle": "Al49 0.00 6.52 12.94; Al50 -1.41 8.96 12.89; Al51 2.82 1.63 12.90; N65 -0.15 6.59 16.98; F66 0.14 6.40 15.47; F67 1.05 6.21 17.50; F68 -0.92 5.49 17.21", "the path's end": "Al49 0.00 6.51 13.29; Al50 -1.41 8.94 12.98; Al51 2.79 1.65 13.00; N65 -2.11 10.19 14.44; F66 -0.01 6.49 14.98; F67 -1.13 10.75 15.34; F68 -3.05 9.64 15.41"}, "run_times": ["search for the step's paths with the learned potential PET-MAD and D3(BJ) (68 atoms): 1,122 s on 16 vCPUs (AMD EPYC).", "starts for a second search with the learned potential PET-MAD and D3(BJ) (68 atoms): 400 s on 8 vCPUs (AMD EPYC).", "searches for saddles and their ends with a learned potential, and not DFT (68 atoms): 73 s on one shared H100.", "r²SCAN+rVV10 relaxation, with the learned potential PET-MAD choosing the steps, 8 runs (64 to 68 atoms): 51 to 842 s each on 16 vCPUs (AMD EPYC, AMD EPYC 9755, Intel Xeon, Intel Xeon 6975P-C).", "r²SCAN+rVV10 single point, with a search for lower electronic states, 11 runs (64 to 68 atoms): 129 to 459 s each on 16 vCPUs (AMD EPYC, AMD EPYC 9755, AMD EPYC 9R45, Intel Xeon, Intel Xeon 6975P-C).", "r²SCAN+rVV10 relaxation of a molecule in the DFT code, with the learned potential PET-MAD choosing the steps (4 atoms): 17 s on 8 vCPUs (AMD EPYC).", "r²SCAN+rVV10 single point of a molecule in the DFT code, with a search for lower electronic states (4 atoms): 14 s on 8 vCPUs (AMD EPYC).", "r²SCAN+rVV10 search for saddles and their ends in the DFT code, with the learned potential PET-MAD choosing the steps (68 atoms): 2,063 s on 16 vCPUs (Intel Xeon).", "rev-vdW-DF2 single point of a molecule in the DFT code, with a search for lower electronic states (4 atoms): 11 s on 8 vCPUs (AMD EPYC).", "RPBE single point of a molecule in the DFT code, with a search for lower electronic states (4 atoms): 6 s on 8 vCPUs (AMD EPYC).", "rev-vdW-DF2 single point, with a search for lower electronic states (64 atoms): 142 s on 16 vCPUs (Intel Xeon).", "RPBE single point, with a search for lower electronic states (64 atoms): 159 s on 16 vCPUs (Intel Xeon).", "rev-vdW-DF2 single points on 3 structures in the DFT code, with a search for lower electronic states (68 atoms): 456 s on 16 vCPUs (Intel Xeon 6975P-C).", "RPBE single points on 3 structures in the DFT code, with a search for lower electronic states (68 atoms): 449 s on 16 vCPUs (Intel Xeon).", "r²SCAN+rVV10 force constants by finite differences in the DFT code, 4 runs (64 to 68 atoms): 56 to 1,277 s each on 16 vCPUs (AMD EPYC, Intel Xeon).", "r²SCAN+rVV10 force constants by finite differences in the DFT code (4 atoms): 47 s on 8 vCPUs (AMD EPYC)."]}